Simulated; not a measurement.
{"formula": "MgV4Ru5", "space_group": "P4/mmm", "property": "Bader charges", "method": {"name": "r²SCAN, with Bader's analysis of the density", "program": "our DFT code", "known_error": "In our tests on over 100 crystals, our DFT code's and VASP's mean charges of an element differed by 0.01 e in the median, and by about 0.3 e at most, in perchlorates, where our DFT code's match a calculation with all the electrons."}, "notes": ["Sites are numbered by element in the order of the structure's list, and are given only where an element's atoms differ by 0.05 e or more.", "A Bader charge is not an oxidation state: in a salt it's usually smaller, and in an alloy it also counts how the atoms share the space.", "Our own script averages the atoms' charges, and gives any maximum of the density on a bond between two like atoms of a non-metal or metalloid to those atoms.", "Electrons between the atoms, as in an electride, count as an atom's unless the density has a maximum there."], "caution": "The crystal's structure or ground state is in some doubt; see the notes after the results.", "values": {"mean_charges_e": {"Mg": 1.57, "V": 1.14, "Ru": -1.23}, "charges_of_unlike_sites_e": {"Ru1": -1.09, "Ru2": -1.46, "Ru3": -1.06}, "mean_basin_volumes_Å3": {"Mg": 5.2, "V": 9.2, "Ru": 19.0}}, "structure": {"cell": {"a": 2.994, "c": 15.288}, "sites": [["Mg", "1a", 0, 0, 0], ["V", "2g", 0, 0, 0.2006], ["V", "2g", 0, 0, 0.4011], ["Ru", "1d", 0.5, 0.5, 0.5], ["Ru", "2h", 0.5, 0.5, 0.1159], ["Ru", "2h", 0.5, 0.5, 0.3067]], "relaxed_in": "r²SCAN", "starting_structure": "a calculated one from the Alexandria database"}, "ground_state": {"method": "r²SCAN", "program": "our DFT code", "energy_above_hull_meV_per_atom": 7, "magnetic_order": "ferromagnetic", "kind_of_order_is_decided_in_this_method": false}, "notes_on_the_results": {"notes": ["The remaining notes are on the crystal's structure and ground state.", "The magnetic order is undecided, since the lowest states are too close to rank with confidence. DFT often gives a metal weak moments that the real one lacks, so this one's may not be real."]}, "run_times": {"this_property": ["Our DFT code, r²SCAN single point with Bader charges (10 atoms, 676 k-points, spin-polarised): 29 s on 16 vCPUs (AMD EPYC)."]}}